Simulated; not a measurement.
{"series": "A film of tetragonal (P4mm) PbZr₀.₅Ti₀.₅O₃ (001), 17 cation planes thick, at the polar bulk's lattice, between TiC(001) electrodes", "what_changes": "the film's endings", "about": "These values are gathered from the members' own records, and the series may have further members that aren't given here. A pair of members is compared in the methods that have both. The methods disagree on it if two put it in opposite orders, each by more than any stated margin, and it's otherwise too close to tell if one is within that margin. Signs are counted likewise. A percentage is null where the mean size is within the margin. Agreement between methods doesn't show that they're right.", "quantities": [{"quantity": "the electron barrier at the top electrode, with the polarisation pointing towards it, with HSE06's band edges, in eV", "methods_and_checks": ["Each is a shorted, periodic stack at 0 K, relaxed in r²SCAN+rVV10 in VASP from one domain, with interfaces that the learned potential PET-MAD proposed. The other methods are single points on that structure. The electrodes are strained onto the film, by amounts and in cells that can differ between members. An alloy is one ordered arrangement. A stack with an electrode of pure Fe, Co or Ni has collinear spin, and any other has no spin, even if it's magnetic. A barrier is the distance from the Fermi level to the film's band edge, extrapolated to its outermost cations along the straight line of the electrostatic potential at its middle's atoms, whose slope is the field. In a polar (001) fluorite that line is fitted with a tail from each face, which falls to 31% a plane, so its field is the one that the middle would have without the faces' distortions. The values with HSE06's edges are r²SCAN+rVV10's, moved by HSE06's shift of the edge in the film's bulk, so for one bulk their changes are r²SCAN+rVV10's own. These ideal interfaces miss our marks against measured ones, which are rough, oxidised and full of defects. Our 52 barriers with HSE06's edges are a mean of 0.6 eV (28%) off, counting three that we couldn't calculate as wholly wrong, and their changes between electrodes 0.47 eV (94%), with 71% of signs right. In GaN the Fermi level always came out too near the valence band, by up to 1.2 eV. In our own tests, HSE06 in the whole stack differed from its edges alone by a mean of 0.15 eV, and by up to 0.7 (25%). An electrode twice as thick moved two stacks' barriers by up to 0.07 eV (3%), and Quantum ESPRESSO matched VASP's PBEsol barriers to a mean of 0.01 eV (under 1%). Faces of nearly the same energy can have very different barriers, and the search can miss a lower one. Between HfO₂, Hf₀.₅Zr₀.₅O₂ and ZrO₂ on one electrode, beyond the usual shift between those films, 30% of the barriers differed by over 0.25 eV (14% of their mean), and the worst by 2.5 eV, which can reverse the change on switching. So such a difference may come from the face that was found, and not from the film or electrode."], "members": [{"member": "ending in (Zr,Ti)O₂", "note": "It has doubts on the k-mesh. "}, {"member": "ending in PbO", "note": "Symmetry holds its faces, which may be at a saddle point. It has doubts on carriers that may spill into the film in r²SCAN+rVV10.", "HSE06's edges on r²SCAN+rVV10's line-up": 0.36}]}, {"quantity": "the electron barrier at the top electrode, with the polarisation pointing towards it, in eV", "methods_and_checks": ["Each is a shorted, periodic stack at 0 K, relaxed in r²SCAN+rVV10 in VASP from one domain, with interfaces that the learned potential PET-MAD proposed. The other methods are single points on that structure. The electrodes are strained onto the film, by amounts and in cells that can differ between members. An alloy is one ordered arrangement. A stack with an electrode of pure Fe, Co or Ni has collinear spin, and any other has no spin, even if it's magnetic. A barrier is the distance from the Fermi level to the film's band edge, extrapolated to its outermost cations along the straight line of the electrostatic potential at its middle's atoms, whose slope is the field. In a polar (001) fluorite that line is fitted with a tail from each face, which falls to 31% a plane, so its field is the one that the middle would have without the faces' distortions. These ideal interfaces miss our marks against measured ones, which are rough, oxidised and full of defects. Our 52 barriers with HSE06's edges are a mean of 0.6 eV (28%) off, counting three that we couldn't calculate as wholly wrong, and their changes between electrodes 0.47 eV (94%), with 71% of signs right. In GaN the Fermi level always came out too near the valence band, by up to 1.2 eV. In our own tests, HSE06 in the whole stack differed from its edges alone by a mean of 0.15 eV, and by up to 0.7 (25%). An electrode twice as thick moved two stacks' barriers by up to 0.07 eV (3%), and Quantum ESPRESSO matched VASP's PBEsol barriers to a mean of 0.01 eV (under 1%). Faces of nearly the same energy can have very different barriers, and the search can miss a lower one. Between HfO₂, Hf₀.₅Zr₀.₅O₂ and ZrO₂ on one electrode, beyond the usual shift between those films, 30% of the barriers differed by over 0.25 eV (14% of their mean), and the worst by 2.5 eV, which can reverse the change on switching. So such a difference may come from the face that was found, and not from the film or electrode."], "members": [{"member": "ending in (Zr,Ti)O₂", "note": "It has doubts on the k-mesh. ", "r²SCAN+rVV10": -0.2, "PBEsol": -0.2, "LDA": -0.21, "RPBE": -0.2, "TASK": -0.18}, {"member": "ending in PbO", "note": "Symmetry holds its faces, which may be at a saddle point. It has doubts on carriers that may spill into the film in r²SCAN+rVV10.", "r²SCAN+rVV10": 0.06, "PBEsol": -0.01, "LDA": -0.05, "RPBE": -0.03, "TASK": 0.04}], "agreement": {"margin": 0.05, "all methods": {"on_each_member's_sign": {"agree": 1, "disagree": 0, "too_close_to_tell": 1}, "on_each_pair's_order": {"agree": 1, "disagree": 0}}, "PBEsol against r²SCAN+rVV10": {"on_each_member's_sign": {"agree": 1, "disagree": 0, "too_close_to_tell": 1}, "on_each_pair's_order": {"agree": 1, "disagree": 0}, "mean_difference": -0.035, "mean_absolute_difference_as_percent_of_the_mean_size": 26.9, "mean_absolute_difference_in_changes_between_members_as_percent_of_their_mean_size": 26.9}, "LDA against r²SCAN+rVV10": {"on_each_member's_sign": {"agree": 1, "disagree": 0, "too_close_to_tell": 1}, "on_each_pair's_order": {"agree": 1, "disagree": 0}, "mean_difference": -0.06, "mean_absolute_difference_as_percent_of_the_mean_size": 46.2, "mean_absolute_difference_in_changes_between_members_as_percent_of_their_mean_size": 38.5}, "RPBE against r²SCAN+rVV10": {"on_each_member's_sign": {"agree": 1, "disagree": 0, "too_close_to_tell": 1}, "on_each_pair's_order": {"agree": 1, "disagree": 0}, "mean_difference": -0.045, "mean_absolute_difference_as_percent_of_the_mean_size": 34.6, "mean_absolute_difference_in_changes_between_members_as_percent_of_their_mean_size": 34.6}, "TASK against r²SCAN+rVV10": {"on_each_member's_sign": {"agree": 1, "disagree": 0, "too_close_to_tell": 1}, "on_each_pair's_order": {"agree": 1, "disagree": 0}, "mean_difference": 0.0, "mean_absolute_difference_as_percent_of_the_mean_size": 15.4, "mean_absolute_difference_in_changes_between_members_as_percent_of_their_mean_size": 15.4}}}, {"quantity": "the electron barrier at the top electrode, with the polarisation pointing away from it, with HSE06's band edges, in eV", "methods_and_checks": ["Each is a shorted, periodic stack at 0 K, relaxed in r²SCAN+rVV10 in VASP from one domain, with interfaces that the learned potential PET-MAD proposed. The other methods are single points on that structure. The electrodes are strained onto the film, by amounts and in cells that can differ between members. An alloy is one ordered arrangement. A stack with an electrode of pure Fe, Co or Ni has collinear spin, and any other has no spin, even if it's magnetic. A barrier is the distance from the Fermi level to the film's band edge, extrapolated to its outermost cations along the straight line of the electrostatic potential at its middle's atoms, whose slope is the field. In a polar (001) fluorite that line is fitted with a tail from each face, which falls to 31% a plane, so its field is the one that the middle would have without the faces' distortions. The values with HSE06's edges are r²SCAN+rVV10's, moved by HSE06's shift of the edge in the film's bulk, so for one bulk their changes are r²SCAN+rVV10's own. These ideal interfaces miss our marks against measured ones, which are rough, oxidised and full of defects. Our 52 barriers with HSE06's edges are a mean of 0.6 eV (28%) off, counting three that we couldn't calculate as wholly wrong, and their changes between electrodes 0.47 eV (94%), with 71% of signs right. In GaN the Fermi level always came out too near the valence band, by up to 1.2 eV. In our own tests, HSE06 in the whole stack differed from its edges alone by a mean of 0.15 eV, and by up to 0.7 (25%). An electrode twice as thick moved two stacks' barriers by up to 0.07 eV (3%), and Quantum ESPRESSO matched VASP's PBEsol barriers to a mean of 0.01 eV (under 1%). Faces of nearly the same energy can have very different barriers, and the search can miss a lower one. Between HfO₂, Hf₀.₅Zr₀.₅O₂ and ZrO₂ on one electrode, beyond the usual shift between those films, 30% of the barriers differed by over 0.25 eV (14% of their mean), and the worst by 2.5 eV, which can reverse the change on switching. So such a difference may come from the face that was found, and not from the film or electrode."], "members": [{"member": "ending in (Zr,Ti)O₂", "note": "It has doubts on the k-mesh. ", "HSE06's edges on r²SCAN+rVV10's line-up": 1.38}, {"member": "ending in PbO", "note": "Symmetry holds its faces, which may be at a saddle point. It has doubts on carriers that may spill into the film in r²SCAN+rVV10.", "HSE06's edges on r²SCAN+rVV10's line-up": 1.77}]}, {"quantity": "the electron barrier at the top electrode, with the polarisation pointing away from it, in eV", "methods_and_checks": ["Each is a shorted, periodic stack at 0 K, relaxed in r²SCAN+rVV10 in VASP from one domain, with interfaces that the learned potential PET-MAD proposed. The other methods are single points on that structure. The electrodes are strained onto the film, by amounts and in cells that can differ between members. An alloy is one ordered arrangement. A stack with an electrode of pure Fe, Co or Ni has collinear spin, and any other has no spin, even if it's magnetic. A barrier is the distance from the Fermi level to the film's band edge, extrapolated to its outermost cations along the straight line of the electrostatic potential at its middle's atoms, whose slope is the field. In a polar (001) fluorite that line is fitted with a tail from each face, which falls to 31% a plane, so its field is the one that the middle would have without the faces' distortions. These ideal interfaces miss our marks against measured ones, which are rough, oxidised and full of defects. Our 52 barriers with HSE06's edges are a mean of 0.6 eV (28%) off, counting three that we couldn't calculate as wholly wrong, and their changes between electrodes 0.47 eV (94%), with 71% of signs right. In GaN the Fermi level always came out too near the valence band, by up to 1.2 eV. In our own tests, HSE06 in the whole stack differed from its edges alone by a mean of 0.15 eV, and by up to 0.7 (25%). An electrode twice as thick moved two stacks' barriers by up to 0.07 eV (3%), and Quantum ESPRESSO matched VASP's PBEsol barriers to a mean of 0.01 eV (under 1%). Faces of nearly the same energy can have very different barriers, and the search can miss a lower one. Between HfO₂, Hf₀.₅Zr₀.₅O₂ and ZrO₂ on one electrode, beyond the usual shift between those films, 30% of the barriers differed by over 0.25 eV (14% of their mean), and the worst by 2.5 eV, which can reverse the change on switching. So such a difference may come from the face that was found, and not from the film or electrode."], "members": [{"member": "ending in (Zr,Ti)O₂", "note": "It has doubts on the k-mesh. ", "r²SCAN+rVV10": 1.07, "PBEsol": 0.89, "LDA": 0.84, "RPBE": 0.94, "TASK": 1.33}, {"member": "ending in PbO", "note": "Symmetry holds its faces, which may be at a saddle point. It has doubts on carriers that may spill into the film in r²SCAN+rVV10.", "r²SCAN+rVV10": 1.47, "PBEsol": 1.3, "LDA": 1.24, "RPBE": 1.34, "TASK": 1.76}], "agreement": {"margin": 0.05, "all methods": {"on_each_member's_sign": {"agree": 2, "disagree": 0}, "on_each_pair's_order": {"agree": 1, "disagree": 0}}, "PBEsol against r²SCAN+rVV10": {"on_each_member's_sign": {"agree": 2, "disagree": 0}, "on_each_pair's_order": {"agree": 1, "disagree": 0}, "mean_difference": -0.175, "mean_absolute_difference_as_percent_of_the_mean_size": 13.8, "mean_absolute_difference_in_changes_between_members_as_percent_of_their_mean_size": 2.5}, "LDA against r²SCAN+rVV10": {"on_each_member's_sign": {"agree": 2, "disagree": 0}, "on_each_pair's_order": {"agree": 1, "disagree": 0}, "mean_difference": -0.23, "mean_absolute_difference_as_percent_of_the_mean_size": 18.1, "mean_absolute_difference_in_changes_between_members_as_percent_of_their_mean_size": 0.0}, "RPBE against r²SCAN+rVV10": {"on_each_member's_sign": {"agree": 2, "disagree": 0}, "on_each_pair's_order": {"agree": 1, "disagree": 0}, "mean_difference": -0.13, "mean_absolute_difference_as_percent_of_the_mean_size": 10.2, "mean_absolute_difference_in_changes_between_members_as_percent_of_their_mean_size": 0.0}, "TASK against r²SCAN+rVV10": {"on_each_member's_sign": {"agree": 2, "disagree": 0}, "on_each_pair's_order": {"agree": 1, "disagree": 0}, "mean_difference": 0.275, "mean_absolute_difference_as_percent_of_the_mean_size": 21.7, "mean_absolute_difference_in_changes_between_members_as_percent_of_their_mean_size": 7.5}}}, {"quantity": "the upward polarisation in the film's middle, as a share of the bulk's at the same strain, after relaxing from the upward state", "methods_and_checks": ["Each is a shorted, periodic stack at 0 K, relaxed in r²SCAN+rVV10 in VASP from one domain, with interfaces that the learned potential PET-MAD proposed. The other methods are single points on that structure. The electrodes are strained onto the film, by amounts and in cells that can differ between members. An alloy is one ordered arrangement. A stack with an electrode of pure Fe, Co or Ni has collinear spin, and any other has no spin, even if it's magnetic. The barriers' changes on switching also miss our mark. Eight are a mean of 0.7 eV (130%) from measured ones, which is worse than guessing no change. SrRuO₃'s screening length on BaTiO₃ is 2.1 and 3.4 times two measured ones. An electrode twice as thick moved two stacks' changes by 0.05 eV (14 and 10%). Faces of nearly the same energy can have very different barriers, and the search can miss a lower one. Between HfO₂, Hf₀.₅Zr₀.₅O₂ and ZrO₂ on one electrode, beyond the usual shift between those films, 30% of the barriers differed by over 0.25 eV (14% of their mean), and the worst by 2.5 eV, which can reverse the change on switching. So such a difference may come from the face that was found, and not from the film or electrode."], "members": [{"member": "ending in (Zr,Ti)O₂", "note": "It has doubts on the k-mesh. ", "r²SCAN+rVV10": 0.9}, {"member": "ending in PbO", "note": "Symmetry holds its faces, which may be at a saddle point. It has doubts on carriers that may spill into the film in r²SCAN+rVV10.", "r²SCAN+rVV10": 0.88}]}, {"quantity": "the top electrode's electron barrier with the polarisation pointing away from it, less that with it pointing towards it, in eV", "methods_and_checks": ["Each is a shorted, periodic stack at 0 K, relaxed in r²SCAN+rVV10 in VASP from one domain, with interfaces that the learned potential PET-MAD proposed. The other methods are single points on that structure. The electrodes are strained onto the film, by amounts and in cells that can differ between members. An alloy is one ordered arrangement. A stack with an electrode of pure Fe, Co or Ni has collinear spin, and any other has no spin, even if it's magnetic. A barrier is the distance from the Fermi level to the film's band edge, extrapolated to its outermost cations along the straight line of the electrostatic potential at its middle's atoms, whose slope is the field. In a polar (001) fluorite that line is fitted with a tail from each face, which falls to 31% a plane, so its field is the one that the middle would have without the faces' distortions. A cubic electrode on a perovskite starts from one registry in both polarities, and otherwise each polarity has its own lowest interfaces. A change in their bonding can outweigh the imperfect screening, and reverse the sign. The barriers' changes on switching also miss our mark. Eight are a mean of 0.7 eV (130%) from measured ones, which is worse than guessing no change. SrRuO₃'s screening length on BaTiO₃ is 2.1 and 3.4 times two measured ones. An electrode twice as thick moved two stacks' changes by 0.05 eV (14 and 10%). Faces of nearly the same energy can have very different barriers, and the search can miss a lower one. Between HfO₂, Hf₀.₅Zr₀.₅O₂ and ZrO₂ on one electrode, beyond the usual shift between those films, 30% of the barriers differed by over 0.25 eV (14% of their mean), and the worst by 2.5 eV, which can reverse the change on switching. So such a difference may come from the face that was found, and not from the film or electrode."], "members": [{"member": "ending in (Zr,Ti)O₂", "note": "It has doubts on the k-mesh. "}, {"member": "ending in PbO", "note": "Symmetry holds its faces, which may be at a saddle point. It has doubts on carriers that may spill into the film in r²SCAN+rVV10."}]}, {"quantity": "the top electrode's effective screening length, in Å", "methods_and_checks": ["Each is a shorted, periodic stack at 0 K, relaxed in r²SCAN+rVV10 in VASP from one domain, with interfaces that the learned potential PET-MAD proposed. The other methods are single points on that structure. The electrodes are strained onto the film, by amounts and in cells that can differ between members. An alloy is one ordered arrangement. A stack with an electrode of pure Fe, Co or Ni has collinear spin, and any other has no spin, even if it's magnetic. A barrier is the distance from the Fermi level to the film's band edge, extrapolated to its outermost cations along the straight line of the electrostatic potential at its middle's atoms, whose slope is the field. In a polar (001) fluorite that line is fitted with a tail from each face, which falls to 31% a plane, so its field is the one that the middle would have without the faces' distortions. The effective screening length is ε₀ times the barrier's change on switching, over the displacement field's. A cubic electrode on a perovskite starts from one registry in both polarities, and otherwise each polarity has its own lowest interfaces. A change in their bonding can outweigh the imperfect screening, and reverse the sign. The barriers' changes on switching also miss our mark. Eight are a mean of 0.7 eV (130%) from measured ones, which is worse than guessing no change. SrRuO₃'s screening length on BaTiO₃ is 2.1 and 3.4 times two measured ones. An electrode twice as thick moved two stacks' changes by 0.05 eV (14 and 10%). Faces of nearly the same energy can have very different barriers, and the search can miss a lower one. Between HfO₂, Hf₀.₅Zr₀.₅O₂ and ZrO₂ on one electrode, beyond the usual shift between those films, 30% of the barriers differed by over 0.25 eV (14% of their mean), and the worst by 2.5 eV, which can reverse the change on switching. So such a difference may come from the face that was found, and not from the film or electrode."], "members": [{"member": "ending in (Zr,Ti)O₂", "note": "It has doubts on the k-mesh. "}, {"member": "ending in PbO", "note": "Symmetry holds its faces, which may be at a saddle point. It has doubts on carriers that may spill into the film in r²SCAN+rVV10."}]}, {"quantity": "the field along the polarisation, in MV/cm", "methods_and_checks": ["Each is a shorted, periodic stack at 0 K, relaxed in r²SCAN+rVV10 in VASP from one domain, with interfaces that the learned potential PET-MAD proposed. The other methods are single points on that structure. The electrodes are strained onto the film, by amounts and in cells that can differ between members. An alloy is one ordered arrangement. A stack with an electrode of pure Fe, Co or Ni has collinear spin, and any other has no spin, even if it's magnetic. A barrier is the distance from the Fermi level to the film's band edge, extrapolated to its outermost cations along the straight line of the electrostatic potential at its middle's atoms, whose slope is the field. In a polar (001) fluorite that line is fitted with a tail from each face, which falls to 31% a plane, so its field is the one that the middle would have without the faces' distortions. A cubic electrode on a perovskite starts from one registry in both polarities, and otherwise each polarity has its own lowest interfaces. A change in their bonding can outweigh the imperfect screening, and reverse the sign. The barriers' changes on switching also miss our mark. Eight are a mean of 0.7 eV (130%) from measured ones, which is worse than guessing no change. SrRuO₃'s screening length on BaTiO₃ is 2.1 and 3.4 times two measured ones. An electrode twice as thick moved two stacks' changes by 0.05 eV (14 and 10%). Faces of nearly the same energy can have very different barriers, and the search can miss a lower one. Between HfO₂, Hf₀.₅Zr₀.₅O₂ and ZrO₂ on one electrode, beyond the usual shift between those films, 30% of the barriers differed by over 0.25 eV (14% of their mean), and the worst by 2.5 eV, which can reverse the change on switching. So such a difference may come from the face that was found, and not from the film or electrode."], "members": [{"member": "ending in (Zr,Ti)O₂", "note": "It has doubts on the k-mesh. "}, {"member": "ending in PbO", "note": "Symmetry holds its faces, which may be at a saddle point. It has doubts on carriers that may spill into the film in r²SCAN+rVV10."}]}]}